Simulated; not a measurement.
{"property": "capture of carriers at a defect's level", "host": "Hf₀.₅Zr₀.₅O₂ in hafnia's polar orthorhombic form, with Hf and Zr in alternate (001) planes", "formula": "HfZrO4", "space_group": "Pc", "defect": "La on a site of Hf next to Ta on a site of Hf", "symbol": "La_Hf–Ta_Hf", "level": "(0/-1)", "series": ["Capture at the levels of La_Hf–Ta_Hf in Hf₀.₅Zr₀.₅O₂ in hafnia's polar orthorhombic form, with Hf and Zr in alternate (001) planes", "Capture at the (0/-1) level of La_Hf in Hf₀.₅Zr₀.₅O₂ in hafnia's polar orthorhombic form, with Hf and Zr in alternate (001) planes, alone and with a neighbouring defect", "Capture at the (0/-1) level of Ta_Hf in Hf₀.₅Zr₀.₅O₂ in hafnia's polar orthorhombic form, with Hf and Zr in alternate (001) planes, alone and with a neighbouring defect"], "method": "Every value is calculated by DFT, and not measured, in our plane-wave PAW DFT code. Each is under its method's name: the screened hybrid HSE06; DD-r²SCAN, which is r²SCAN with a share of 1/ε∞ = 0.205 of unscreened exact exchange; the middle-range hybrid HISS; or plain r²SCAN, whose gap is too narrow. The cell has 144 sites, on r²SCAN's lattice, with one mean-value k-point and smooth cutoffs centred on 510 eV (HSE06 and HISS) and 540 eV (DD-r²SCAN and r²SCAN). Each charge's start came from a search of many sites, shapes and spins in r²SCAN and HSE06, on an earlier build. HSE06 relaxed those starts. To find two states that a downhill path joins, one charge's structure is then given the other charge and relaxed. Each method relaxed both states at those spins, and followed each along the line through the minima, with closed shells kept unpolarised. Lower electronic states were searched for at both minima's structures, and not at the other points. The points take a looser SCF tolerance than the default, which moved a test's energy by under 0.2 meV. Where the carrier leaves its orbital on the defect, the difference of the two curves is extended as a straight line. Levels have Kumagai and Oba's correction (Phys. Rev. B 89, 195205), and count from that method's own band edges. The ions beyond the cell are added, as a second vibration that a point charge displaces, to the relaxation energies, Huang–Rhys factors, light, barriers and cross-sections. Cross-sections follow Alkauskas, Yan and Van de Walle (Phys. Rev. B 90, 075202), on each method's anharmonic curves. All take HSE06's electron–phonon coupling with the bands within 26 meV of the edge, uncorrected for the cell's charge, and a point charge's Sommerfeld factor at HSE06's harmonic mean mass. That analysis is by our own code. There is no spin–orbit coupling, dispersion term, vibrational entropy or narrowing of the gap by vibrations.", "lab_check": {"result": "This kind missed most of the marks that were set before it was compared with measurements. Only its levels passed. The figures are HSE06's, mostly for Si, Ge and GaN, and no gate oxide or silicon nitride was checked.", "levels": "Passed in HSE06 and DD-r²SCAN, and missed in the other two. 55 of 57 were found, and missed by 0.13 eV on average (10% of the gap), and by up to 0.67. DD-r²SCAN's missed by 0.13, HISS's by 0.18 and r²SCAN's by 0.28. Differences within a host missed by 0.14 eV, which is 90% of their mean size, though those over 0.2 eV had the right sign in 93% of pairs. The only three in oxides (Ga₂O₃ and ZnO) were all about 0.4 eV too shallow (34 to 71% of their depth). HSE06's gaps of GaN and AlN are 8% too narrow, and the other hybrids' 5 to 16% too wide. Oxides' gaps may be further off.", "relaxation_energies": "Missed. 20 were too large by 0.17 eV on average (53% of the measured mean), as an offset and not a factor, and the other hybrids' were larger still. In GaN about 0.07 eV of that comes from how the measured ones are defined. Changes within a host were good to 28%, and those over 0.1 eV had the right sign in 96% of pairs. Ten phonon energies were 37% too low, largely as they leave out the ions beyond the cell.", "light": "Missed. All 16 energies were too low, by 0.45 eV on average (17%; DD-r²SCAN's missed by 12% and HISS's by 11%) and by up to 1.3 in ZnO, though changes over 0.2 eV within a host all had the right sign. Ten widths in GaN were within 11% on average, but their order was unreliable.", "cross_sections": "Missed badly. 30 of 44 got a value. The 16 that release under three times their relaxation energy were off by a median factor of 10, and by up to 10⁵. The other 14 were off by a median factor of about 6,000, and by up to 10¹⁰ or more, nearly all too low, as were all 7 at attractive centres.", "barriers": "Missed. The cross-sections' own had a value for only 11, which missed by 0.02 eV on average, or as much as their size. Of the 16 classical barriers on the curves, 8 were under 0.1 eV, and the rest were 0.12 to 2.3 eV. So a high barrier or a small cross-section here doesn't show that the real capture is slow."}, "known_error": "A random sample, of 69 levels of 25 defects, was repeated in HSE06 in a cell about twice as large, at one k-point. In gaps over 2 eV the levels moved by 0.3% of the gap on average, the relaxation energies by 1.5% of their mean and the barriers by 5% of theirs. In narrower gaps those were 1.3%, 7% and 27%, the last mostly in a few cases. Cross-sections typically moved under twofold, but at worst by over 10⁵ (in Ge). By the later, fuller set of those repeats, about one in nine distances between the minima, and one in seven Huang–Rhys factors, moved by 10% or more. Searching 26 crossings in all coordinates changed their barriers by about 20% of their mean, and lowered 5 by over 0.1 eV. In a small cell, VASP's HSE06 repeated 172 sums of the two relaxation energies to 0.3% of their mean in the wider gaps, and to 0.5% in the narrower. In one more it ended in another electronic state, and was 55% higher. A barrier that rests on an extended curve is rough. Searching 61 defects again, with three times the random moves, found a lower state at 7 of their 183 stable charges (4%).", "definitions": "Q is the mass-weighted distance along the straight line from the higher charge's minimum (x = 0) to the lower's (x = 1). A charge's relaxation energy is its energy at the other's structure above its own minimum. Its phonon energy is from the cell's curvature along Q about that minimum, and its Huang–Rhys factor counts the phonons in its relaxation. A barrier on the curves is the least classical energy at which the two states meet, with the carrier at its band's edge. Tunnelling or a crossing off the line can make a real activation energy far lower, and a repulsive centre's field adds to it. Marcus's is (released − λ)²/4λ, for the mean relaxation energy λ, where the two are within twofold. A capture is inverted if it releases more than the final charge's relaxation energy. Light's energies are vertical ones, between the level and that band's edge. They're given where they lie in the gap and both charges keep the carrier on the defect, and don't show that it glows. A width is at half height, for a Gaussian. It takes one vibration along the line for all those in the cell, and so is narrower than they would give wherever soft and stiff ones both take part. A cross-section is for direct capture by many phonons alone, into one final structure, and is the coefficient over √(3kT/m), with the density-of-states mass. It leaves out capture through excited or hydrogen-like states, other vibrations, Auger capture and light, so a real one can be far larger. The carrier is taken to be in its band, though many oxides trap holes by themselves. A host's atom between the sites, with an empty site beside it, has sometimes just swung aside by about 1 Å, with its bonds whole. A small v is a vacancy.", "notes_with_values_in_HSE06_unless_they_name_another_method": ["In this host HSE06 traps a hole with no defect, about 0.35 eV from its band's edge. So a defect binds one only by as much as its level is deeper than that."], "band_gap_eV": {"HSE06": 5.62, "DD-r²SCAN": 6.33, "HISS": 6.49, "r²SCAN": 4.47}, "level_above_valence_band_eV": {"HSE06": 4.84, "DD-r²SCAN": 5.18, "HISS": 5.37, "r²SCAN": 4.1}, "distance_between_the_minima_u½Å": {"HSE06": 1.56, "DD-r²SCAN": 1.59, "HISS": 1.56, "r²SCAN": 1.47}, "longest_move_of_an_atom_Å": {"HSE06": 0.12, "DD-r²SCAN": 0.12, "HISS": 0.13, "r²SCAN": 0.11}, "part_of_each_relaxation_energy_from_ions_beyond_the_cell_eV": 0.29, "states": [{"charge": 0, "net_spin_μB": 0, "structure_in_HSE06": "One La lies on a 7-fold site of Hf, with 8 O at 2.22 to 2.96 Å. One Ta lies on a 7-fold site of Hf, with 7 O at 1.87 to 2.26 Å. Those two atoms are 3.83 Å apart.", "relaxation_energy_eV": {"HSE06": 0.93, "DD-r²SCAN": 0.98, "HISS": 1.03, "r²SCAN": 0.8}, "phonon_energy_meV": {"HSE06": 48, "DD-r²SCAN": 49, "HISS": 51, "r²SCAN": 45}, "Huang_Rhys_factor": {"HSE06": 17.0, "DD-r²SCAN": 18.0, "HISS": 18.0, "r²SCAN": 15.0}}, {"charge": -1, "net_spin_μB": 1, "structure_in_HSE06": "One La lies on a 7-fold site of Hf, with 8 O at 2.22 to 2.96 Å. One Ta lies on a 7-fold site of Hf, with 7 O at 1.97 to 2.32 Å. Those two atoms are 3.79 Å apart.", "relaxation_is_a_rough_one_from_an_extended_curve_in": "r²SCAN", "relaxation_energy_eV": {"HSE06": 0.84, "DD-r²SCAN": 0.91, "HISS": 0.99, "r²SCAN": 0.67}, "phonon_energy_meV": {"HSE06": 46, "DD-r²SCAN": 47, "HISS": 50, "r²SCAN": 41}, "Huang_Rhys_factor": {"HSE06": 16.0, "DD-r²SCAN": 17.0, "HISS": 18.0, "r²SCAN": 13.0}}], "electron_capture": {"reaction": "La_Hf–Ta_Hf(0) + e⁻ → La_Hf–Ta_Hf(-1)", "centre": "neutral", "energy_released_eV": {"HSE06": 0.78, "DD-r²SCAN": 1.16, "HISS": 1.12, "r²SCAN": 0.37}, "barrier_rests_on_an_extended_curve_in": "DD-r²SCAN, HISS and r²SCAN", "barrier_on_the_curves_eV": {"HSE06": 0.0, "DD-r²SCAN": 0.02, "HISS": 0.0, "r²SCAN": 0.04}, "Marcus's_barrier_eV": {"HSE06": 0.0, "DD-r²SCAN": 0.01, "HISS": 0.0, "r²SCAN": 0.05}, "emitted_light_eV": {"DD-r²SCAN": 0.25, "HISS": 0.13}, "absorbed_light_that_frees_the_carrier_eV": {"HSE06": 1.71, "DD-r²SCAN": 2.13, "HISS": 2.16, "r²SCAN": 1.17}, "doubts_on_the_cross_section": "A value over 2.4e-14 cm² passes what s-wave scattering allows at 300 K, so it only shows that the capture is very fast.", "direct_multiphonon_cross_section_at_300_K_cm²": {"HSE06": 3.6e-14, "DD-r²SCAN": 2.6e-14, "HISS": 3.3e-14, "r²SCAN": 9.9e-15}, "its_range_among_the_hybrids_in_decades": 0.1, "in_HSE06": {"coupling_eV_per_u½Å": 0.072, "coupling_taken_at": "La_Hf–Ta_Hf(-1)", "Sommerfeld_factor_at_300_K": 1.0, "coefficient_at_300_K_cm³_per_s": 3.2e-07, "cross_section_cm²": {"150 K": 5.6e-14, "450 K": 2.6e-14}, "its_activation_energy_near_300_K_eV": -0.02}}, "hole_capture": {"reaction": "La_Hf–Ta_Hf(-1) + h⁺ → La_Hf–Ta_Hf(0)", "centre": "attractive", "energy_released_eV": {"HSE06": 4.84, "DD-r²SCAN": 5.18, "HISS": 5.37, "r²SCAN": 4.1}, "barrier_on_the_curves_eV": {"HSE06": "over 2.5", "DD-r²SCAN": "over 2.5", "HISS": "over 2.5", "r²SCAN": "over 2.5"}, "Marcus's_barrier_eV": {"HSE06": "over 2.5", "DD-r²SCAN": "over 2.5", "HISS": "over 2.5", "r²SCAN": "over 2.5"}, "emitted_light_eV": {"HSE06": 3.91, "DD-r²SCAN": 4.2, "HISS": 4.34, "r²SCAN": 3.3}, "its_width_at_0_K_eV": {"HSE06": 0.55, "DD-r²SCAN": 0.56, "HISS": 0.58, "r²SCAN": 0.52}, "absorbed_light_that_frees_the_carrier_eV": {"DD-r²SCAN": 6.08, "HISS": 6.36}, "doubts_on_the_cross_section": "In HSE06 the capture releases over three times its relaxation energy, where one vibration gives far too little, and other routes usually take over. An attractive centre often captures much faster through its hydrogen-like states.", "direct_multiphonon_cross_section_at_300_K_cm²": {"HSE06": "under 1e-24", "DD-r²SCAN": "under 1e-24", "HISS": "under 1e-24", "r²SCAN": "under 1e-24"}, "in_HSE06": {"coupling_eV_per_u½Å": 0.02, "coupling_taken_at": "La_Hf–Ta_Hf(0)", "Sommerfeld_factor_at_300_K": 9.0}}, "agreement_between_methods": {"the_level_lies": {"in the gap's upper half": "HSE06, DD-r²SCAN, HISS and r²SCAN"}, "the_lower_barrier_on_the_curves_is": {"the electron's": "HSE06, DD-r²SCAN, HISS and r²SCAN"}, "the_electron's_capture_is": {"not inverted": "HSE06 and r²SCAN", "inverted": "DD-r²SCAN and HISS"}, "the_hole's_capture_is": {"inverted": "HSE06, DD-r²SCAN, HISS and r²SCAN"}, "range_of_λ_among_the_hybrids_as_percent_of_its_mean": 13}, "atoms_in_HSE06": {"orbital_that_takes_the_carrier": "By Löwdin's projections at x = 0.5 and one k-point, which can make like atoms differ, it has 66% on Ta1 (mostly d), and 2% on the half of the atoms that is furthest from the defect.", "bonds_and_near_distances_that_change_most_Å_from_0_to_-1": ["Zr1–O1 2.218 → 2.072", "Zr2–O4 2.381 → 2.265", "O1–Ta1 1.867 → 1.968", "Ta1–O4 2.043 → 2.138", "O8–Ta1 2.257 → 2.324", "O2–Ta1 2.017 → 2.084"], "columns": "atom | place at x = 0, in Å from the defect's middle | move to x = 1, in Å | moments at x = 0 and 1, in μB | Bader charges likewise", "nearest_atoms": ["La1 | -1.39 -1.32 0.03 | 0.02 0.02 0.00 | 0.00 0.01 | 2.19 2.18", "Ta1 | 1.39 1.32 -0.03 | 0.01 -0.02 0.03 | 0.00 0.69 | 3.09 2.68", "O1 | 0.61 -0.20 -0.80 | -0.04 -0.05 -0.10 | 0.00 0.04 | -1.28 -1.34", "O2 | 2.34 2.60 -1.26 | 0.05 0.01 -0.02 | 0.00 0.02 | -1.35 -1.38", "O3 | 1.86 0.31 1.67 | 0.00 0.00 0.04 | 0.00 0.00 | -1.34 -1.36", "O4 | 0.04 2.25 1.19 | -0.08 0.00 0.07 | 0.00 0.03 | -1.36 -1.38", "O5 | 3.12 0.36 -0.67 | 0.00 -0.06 -0.07 | 0.00 0.02 | -1.35 -1.36", "O6 | 2.61 2.64 1.22 | -0.02 0.05 0.04 | 0.00 0.03 | -1.38 -1.39", "O7 | -2.27 0.49 -0.90 | -0.02 -0.01 -0.01 | 0.00 0.00 | -1.35 -1.35", "O8 | -0.22 2.28 -1.28 | -0.02 0.02 -0.01 | 0.00 0.01 | -1.38 -1.38", "O9 | -2.79 -2.55 1.37 | 0.01 0.00 0.00 | 0.00 0.00 | -1.37 -1.37", "O10 | -0.68 -0.37 2.09 | -0.01 -0.01 0.03 | 0.00 0.00 | -1.34 -1.35", "O11 | -0.12 -2.84 -1.34 | -0.01 -0.02 0.01 | 0.00 0.00 | -1.39 -1.39", "O12 | -3.00 -2.53 -1.34 | 0.00 0.01 0.00 | 0.00 0.00 | -1.37 -1.38", "Zr1 | 1.04 -1.42 -2.60 | -0.01 0.04 0.03 | 0.00 0.02 | 2.74 2.73", "Zr2 | -1.65 1.29 2.57 | 0.01 0.02 -0.01 | 0.00 0.01 | 2.73 2.72"]}, "curves_in_HSE06": {"columns": "x | Q in u½Å | the cell's energy in eV above its own minimum, of La_Hf–Ta_Hf(0) | of La_Hf–Ta_Hf(-1). Brackets mark a point that the curve leaves out, as one charge's electrons are changing their state there or before it, and a dash one that wasn't obtained.", "points": ["-1.92 | -2.99 | 2.611 | –", "-1.43 | -2.22 | 1.409 | –", "-0.94 | -1.47 | 0.607 | –", "-0.46 | -0.72 | 0.144 | (0.926)", "0.00 | 0.00 | 0.000 | 0.559", "0.25 | 0.39 | 0.041 | 0.326", "0.50 | 0.78 | 0.163 | 0.148", "0.75 | 1.17 | 0.364 | 0.038", "1.00 | 1.56 | 0.643 | 0.000", "1.48 | 2.31 | 1.409 | 0.146", "1.98 | 3.08 | 2.494 | 0.608", "2.47 | 3.85 | 3.903 | 1.411", "2.98 | 4.64 | 5.703 | 2.616"]}, "host_crystal": {"primitive_cell_Å": ["0.0000 5.0511 0.0000", "-0.0077 0.0000 5.0781", "5.2654 0.0000 -0.0080"], "supercell_matrix": [[-2, 1, -1], [1, -2, -1], [-1, -2, 1]], "nearest_image_Å": 12.5, "means_over_directions_in_r²SCAN": {"optical_permittivity": 4.88, "static_permittivity": 23.6, "mean_longitudinal_optical_phonon_meV": 83}, "masses_of_one_band_and_valley_in_HSE06": {"electron": {"density_of_states": 1.8, "harmonic_mean": 1.8}, "hole": {"density_of_states": 2.5, "harmonic_mean": 1.7}}}, "run_times": ["HSE06 relaxation and search for lower electronic states in our DFT code, 3 runs (144 atoms): 31 to 45 s each on one H100.", "HSE06 in our DFT code: both charges' relaxations, the points of both curves, and the searches for lower electronic states (144 atoms): 234 s on one H100.", "HSE06 relaxation of the perfect supercell, and band edges in the primitive cell, in our DFT code (144 atoms): 24 s on one H200.", "HSE06 electron–phonon couplings with the band edges in our DFT code (144 atoms): 162 s on one H100.", "DD-r²SCAN in our DFT code: both charges' relaxations, the points of both curves, and the searches for lower electronic states (144 atoms): 295 s on one H100.", "DD-r²SCAN relaxation of the perfect supercell, and band edges in the primitive cell, in our DFT code (144 atoms): 24 s on one H200.", "HISS in our DFT code: both charges' relaxations, the points of both curves, and the searches for lower electronic states (144 atoms): 332 s on one H100.", "HISS relaxation of the perfect supercell, and band edges in the primitive cell, in our DFT code (144 atoms): 34 s on one H200.", "r²SCAN in our DFT code: both charges' relaxations, the points of both curves, and the searches for lower electronic states (144 atoms): 922 s on 32 vCPUs (Intel Xeon 6975P-C).", "r²SCAN relaxation of the perfect supercell, and band edges in the primitive cell, in our DFT code (144 atoms): 17 s on 32 vCPUs (AMD EPYC)."]}